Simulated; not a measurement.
{"formula": "Sb5O7I", "space_group": "P2_1/c", "property": "spin–orbit splittings at the band edges", "method": {"name": "r²SCAN with spin–orbit coupling", "program": "dft", "known_error": "In our tests on 11 semiconductors with no atom heavier than tellurium, r²SCAN's split-off energies were typically 5% under the measured ones (in Carrier and Wei, arXiv:cond-mat/0403409), while its gaps are usually too narrow, and its spin splittings have had only one test against measurement (Sakano et al., arXiv:1205.3005)."}, "notes": ["The bands, and so the gap, were made self-consistent with spin–orbit coupling, with no atom moved.", "The crystal has an inversion, which with time reversal keeps every level twofold, so no band's spins are split.", "Coordinates of k are in the reciprocal axes of the conventional cell.", "The remaining notes are on the crystal's structure and ground state.", "The gap in r²SCAN+rVV10 is typically 20 to 30% too narrow, by our tests.", "With spin–orbit coupling a gap in r²SCAN+rVV10 is usually too narrow, so it needn't be nearer the real one than the gap without."], "caution": "The crystal's structure or ground state is in some doubt; see the notes after the results.", "values": {"r²SCAN_gap_without_the_coupling_eV": 3.0, "r²SCAN_gap_with_the_coupling_eV": 2.82, "valence_top_at": "near k = (0, 0, 0.17)", "conduction_bottom_at": "Γ", "valence_spin_splitting_meV": 0, "valence_spin_splitting_coefficient_α_eV_Å": 0, "conduction_spin_splitting_meV": 0, "conduction_spin_splitting_coefficient_α_eV_Å": 0}, "measured": ["Measured: optical gap 3.3 eV (2MC, single crystal, 298 K, optical absorption edge)."], "structure": {"cell": {"a": 6.77, "b": 12.652, "c": 13.475, "beta": 121.19}, "sites": [["Sb", "4e", 0.0424, 0.2363, 0.0963], ["Sb", "4e", 0.3268, 0.241, 0.4332], ["Sb", "4e", 0.3263, 0.5506, 0.0814], ["Sb", "4e", 0.3308, 0.548, 0.5721], ["Sb", "4e", 0.3441, 0.7438, 0.2581], ["O", "4e", 0.0189, 0.6116, 0.5025], ["O", "4e", 0.102, 0.6709, 0.0418], ["O", "4e", 0.3383, 0.2479, 0.5869], ["O", "4e", 0.3964, 0.6681, 0.4948], ["O", "4e", 0.4578, 0.633, 0.7147], ["O", "4e", 0.4754, 0.6164, 0.004], ["O", "4e", 0.4804, 0.1383, 0.2766], ["I", "4e", 0.0318, 0.0051, 0.7446]], "relaxed_in": "r²SCAN+rVV10", "starting_structure": "a measured one from the Crystallography Open Database"}, "ground_state": {"method": "r²SCAN+rVV10", "program": "dft", "energy_above_hull_meV_per_atom": 4, "magnetic_order": "none"}, "notes_on_the_results": {"notes": ["Without the coupling, neither edge is a threefold level that lies clear of the other bands, so no split-off energy is given.", "The remaining notes are on the crystal's structure and ground state.", "The ground state's band edges weren't searched for again with spin–orbit coupling, so its gap with that may be too wide."]}, "run_times": {"this_property": ["r²SCAN single point, 2 runs (52 atoms): 10 s (12 k-points) and 34 s (54 k-points) on 16 vCPUs (AMD EPYC).", "r²SCAN single point with band energies, 2 runs (52 atoms, 12 k-points): 45 s (bands at 26 k-points) and 56 s (bands at 52 k-points) on 16 vCPUs.", "r²SCAN+SOC single point with band energies (52 atoms, 12 k-points, with a search for the band edges over many further k-points): 2.4 min on 16 vCPUs (AMD EPYC).", "Together these used 78 vCPU-minutes."]}}